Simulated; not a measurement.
{"formula": "Ni2PtSb6", "space_group": "P-31m", "property": "optical response and colour of a metal", "method": {"name": "r²SCAN", "program": "dft", "known_error": "In our tests on 21 metals, its reflectance near 633 nm missed the measured one by 4 percentage points in the median, but by 19 to 28 in copper, TiN and AuAl₂, and in an earlier test by 38 in VN."}, "notes": ["The spectrum is that of independent particles, without local fields or spin–orbit coupling. The free electrons' damping isn't calculated, but taken as 0.1 eV. The transitions between bands are smeared by 0.1 eV, and their lifetimes, which would smooth peaks and dips, are left out.", "A reflectance is a flat surface's at normal incidence, and the colour is that of its mirror reflection in daylight. They and ε are means over polarisations. The film is free-standing and has that mean ε, and the sunlight is AM1.5G. The sphere is far smaller than the wavelength, and a value for a range is a mean over photon energy.", "The lowest plasmon is taken as the first energy at which ε₁ rises through zero with an ε₂ under 2, or under 5 if that zero is sharp. The strongest peak of energy loss can lie far higher. Over 8 eV ε₁ often grazes zero, so the plasmon can be many eV wide, and another zero could have counted. Its energy hasn't been tested against measurement."], "values": {"unscreened_plasma_energy_of_free_electrons_eV": 3.18, "least_unscreened_plasma_energy_over_polarisations_eV": 2.48, "polarisation_of_plasmon_and_onset": "along c", "lowest_plasmon_eV": 16.45, "interband_onset_eV": null, "reflectance_percent": {"450 nm": 68, "550 nm": 67, "633 nm": 65, "650 nm": 65}, "permittivity_at_633_nm": {"ε1": 1.4, "ε2": 45}, "interband_ε2": {"0.5 eV": 25, "0.75 eV": 31, "1 eV": 38, "1.25 eV": 35, "1.5 eV": 46, "2 eV": 44, "3 eV": 17, "5 eV": 7.0}, "colour_CIELAB": {"L*": 86, "a*": -2, "b*": -1, "C*": 2}, "sunlight_absorbed_by_an_opaque_piece_percent": 37, "daylight_through_a_10_nm_film_percent": 9, "width_of_hyperbolic_range_eV": 0.0, "absorption_of_a_small_sphere_in_water_um2_per_um3": {"400 to 700 nm": 8.9, "700 to 1350 nm": 2.5}, "mean_interband_ε2_from_800_to_2500_nm": 35}, "structure": {"cell": {"a": 6.673, "c": 5.148}, "sites": [["Ni", "2c", "1/3", "2/3", 0], ["Pt", "1b", 0, 0, 0.5], ["Sb", "6k", 0.3617, 0, 0.2635]], "relaxed_in": "r²SCAN", "starting_structure": "a calculated one from the Alexandria database"}, "ground_state": {"method": "r²SCAN", "program": "dft", "energy_above_hull_meV_per_atom": 40, "magnetic_order": "none"}, "notes_on_the_results": {"notes": ["The free electrons' plasma energy is 3.18 eV (2.5 across c and 4.2 along c). The plasmon is given for light polarised along c, where the crystal conducts best. That polarisation's ε₁ first rises through zero at 0.63 eV, but with an ε₂ of 26 that is too damped to count as a plasmon. The lowest zero that is sharp, or has little loss, is the plasmon at 16.45 eV.", "Up to 8 eV, the mean ε₂ of the transitions between bands has a local peak of 48 at 1.7 eV. For light polarised along c, the ε₂ of the transitions between bands is already over 1 at 0.3 eV, the lowest energy that is looked at, so no onset is given. A clear window, in which it stays under 1 just above the plasmon, is looked for only where the plasmon lies under 5 eV.", "At 633 nm, by axis, ε is −2.1 + 50i across c and 8.4 + 35i along c. Depending on the polarisation, it reflects 68% across c and 59% along c, a contrast of 9 points.", "The absorption of a small sphere of it in water has no strong, clear peak between 0.5 and 5 eV, but rises to 75 μm² per μm³ by 5 eV. The sphere's plasmon needs ε₁ near −3.5 and a small ε₂.", "From 1.93 eV to 2.29 eV, ε₁ is negative for one polarisation and positive for another, and that is the widest of several such stretches. But to count as hyperbolic it has to be larger in size than ε₂ in both, and no such range is 0.05 eV wide. Within that stretch it comes nearest at 2.10 eV, where ε is −8.2 + 43i across c and 7.0 + 38i along c."]}, "run_times": {"this_property": ["r²SCAN single point with independent-particle optics (9 atoms, 324 k-points, 145 bands, k·p interpolation between the k-points): 99 s on 4 vCPUs (AMD EPYC)."]}}